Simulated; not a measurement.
{"formula": "Y2Co2Ga", "space_group": "C2/c", "property": "magnetic moments under pressure", "method": {"name": "r²SCAN, from cells of slightly less and more volume with the shape and atoms relaxed, at 0 K", "program": "dft", "known_error": "In our tests of r²SCAN on three strongly magnetic metals, the net moment's fall with pressure was within 12% of the measured one in two of them, but three times too small in YFe₂, and in 29 crystals whose d ln m/d ln V was 1 or more, another meta-GGA found no magnetic order in half, and typically differed by a factor of two in the rest."}, "notes": ["The remaining notes are on the crystal's structure and ground state.", "r²SCAN puts the magnetic metals Cr, Fe and Co too low in energy beside many of their compounds, so one that has been made can seem unstable, most of all where that element is among its competing phases.", "r²SCAN can give a metal moments that are too large, or that the real one lacks, and can choose the wrong order."], "caution": "The crystal's structure or ground state is in some doubt; see the notes after the results.", "structure": {"cell": {"a": 9.243, "b": 5.426, "c": 7.591, "beta": 103.97}, "sites": [["Y", "8f", 0.1472, 0.147, 0.1469], ["Co", "8f", 0.1448, 0.3519, 0.5072], ["Ga", "4e", 0, 0.631, 0.25]], "relaxed_in": "r²SCAN", "starting_structure": "a calculated one from the Open Quantum Materials Database"}, "values": {"log_moment_slope_with_log_volume": 4.03, "hydrostatic_bulk_modulus_GPa": 81.7}, "ground_state": {"method": "r²SCAN", "program": "dft", "energy_above_hull_meV_per_atom": 91, "magnetic_order": "antiferromagnetic"}, "notes_on_the_results": {"notes": ["With 2% less and more volume (steps of 0.02 in ln V), and the shape and atoms relaxed, in the same magnetic order, the pressure changes by +1.72 and −1.54 GPa, which is a bulk modulus of 81.7 GPa. Each 1% of volume changes a by 0.25%, b by 0.48% and c by 0.24%, and the angles too.", "The integral of the spin density's size, which is 0.60 μB per atom, changes by −8.03% when squeezed and by +8.11% when stretched, so d ln m/d ln V is 4.03.", "The remaining notes are on the crystal's structure and ground state.", "Another structure of this formula, one from the Materials Project in space group Immm, lies 21 meV per atom below the crystal."]}, "run_times": {"this_property": ["r²SCAN relaxation in a fixed cell, 9 runs (20 atoms, 240 k-points, spin-polarised): from 42 s (1 step) to 93 s (4 steps) on 16 vCPUs (AMD EPYC), summing to 11 min."]}}